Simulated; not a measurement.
{"formula": "La5Mg2", "space_group": "C2/m", "property": "plasma frequency and Fermi velocity", "method": {"name": "r²SCAN", "program": "The DFT code and BoltzTraP2 26.3.1", "known_error": "In our tests on 28 metals, its plasma frequencies missed the measured ones by 13% in the median and were mostly too high, most of all in the magnets Fe and FeSn, at 1.7 and 2.6 times the measured."}, "notes": ["BoltzTraP2 interpolated the bands from 2438 irreducible k-points. The sums over the Fermi surface are at 300 K, without spin–orbit coupling. The plasma frequency is Drude's, unscreened. All electrons are taken to have one mean free path λ, which isn't calculated. Correlations that make electrons heavier are left out.", "These are the figures of the magnetic order that is given, and can change much with that order.", "The remaining notes are on the crystal's structure and ground state.", "r²SCAN can give a metal moments that are too large, or that the real one lacks, and can choose the wrong order."], "structure": {"cell": {"a": 13.109, "b": 4.024, "c": 9.269, "beta": 96.78}, "sites": [["La", "2a", 0, 0, 0], ["La", "4i", 0.1309, 0, 0.4471], ["La", "4i", 0.2621, 0, 0.8382], ["Mg", "4i", 0.4427, 0, 0.2809]], "relaxed_in": "r²SCAN", "starting_structure": "a calculated one from the Alexandria database"}, "values": {"plasma_frequency_eV": 2.1, "rms_fermi_velocity_1e5_m_per_s": 2.52, "resistivity_times_mean_free_path_1e-16_ohm_m2": 30.8, "lowest_plasma_frequency_eV": 1.42, "highest_plasma_frequency_eV": 2.56, "resistivity_times_mean_free_path_along_best_axis_1e-16_ohm_m2": 22.2, "resistivity_times_mean_free_path_along_worst_axis_1e-16_ohm_m2": 56.8}, "ground_state": {"method": "r²SCAN", "program": "dft", "energy_above_hull_meV_per_atom": 19, "magnetic_order": "antiferromagnetic"}, "notes_on_the_results": {"notes": ["The plasma frequency is 2.56 eV along b, 2.17 at 13° from the normal to the bc plane and 1.42 at 13° from c, with a root mean square of 2.10. On their own k-mesh, these sums have 0.93 states per eV and atom at the Fermi level.", "The resistivity times λ is 22.2 × 10⁻¹⁶ Ω m² along b, 28.8 at 13° from the normal to the bc plane and 56.8 at 13° from c, with a harmonic mean of 30.8."]}, "run_times": {"this_property": ["r²SCAN single point with band energies, 13 runs (14 atoms, 192 k-points, spin-polarised): from 72 s (bands at 60 k-points) to 3.1 min (bands at 610 k-points) on 16 vCPUs (AMD EPYC), summing to 29 min.", "BoltzTraP2, band interpolation and Boltzmann transport, 5 runs (14 atoms, 24 bands): from 4 s (60 irreducible k-points) to 37 s (2,438 irreducible k-points) on 4 vCPUs (AMD EPYC), summing to 59 s.", "Together these used 7.8 vCPU-hours."]}}